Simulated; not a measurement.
{"formula": "Pr2MgNi2", "space_group": "P4/mbm", "property": "phonon spectrum", "method": {"name": "harmonic phonons by finite displacements in r²SCAN", "program": "Our DFT code for the forces and phonopy 4.13 for the interpolation, with our own scripts for the force constants and sums", "known_error": "In our tests on crystals that r²SCAN makes metals without moments, the entropy at 298 K was typically 2% from the measured one and at worst 13% too low (13 crystals), the highest optical frequency at Γ, without any longitudinal shift, typically 4% and at worst 14% (14), and the zone's boundary wasn't tested."}, "notes": ["The force constants are from frozen waves at 7 distinct wavevectors, on a superlattice that is at least 15 Å across.", "The electrons are smeared by 0.15 eV, which weakens any anomaly that comes from the Fermi surface.", "The sums over the modes are given whether or not the crystal survives to each temperature, and leave out anharmonicity, thermal expansion and the electrons' part.", "The sums also lack the part of the 4f electrons that are held in the core.", "The k-points can move a metal's low modes far: in our tests a denser mesh raised one by half in one metal, and made a large imaginary one real in another.", "An instability that the Fermi surface causes between the calculated wavevectors could be missed, as could a weak one to a uniform strain.", "The Debye temperature is that of a Debye spectrum with the same mean frequency, and can lie far from the usual one, which rests on the sound waves.", "The dispersion's lines are in the reciprocal axes of the conventional cell, and run from Γ up to the wave that doubles the primitive cell. A point with * is interpolated, which is least sure for the lowest branches, and can make a real mode imaginary.", "Our tests of these vibrations against measurement had no crystal with a partly filled 4f shell in the core.", "The remaining notes are on the crystal's structure and ground state.", "Pr is calculated as trivalent, with its 4f electrons held in the core, so their moment and levels are left out. Its PAW file is pslibrary's, regenerated with an added f projector that was set by agreement with VASP."], "values": {"has_imaginary_modes": false, "highest_frequency_cm-1": 217, "optical_frequencies_at_gamma_cm-1": [67, 70, 73, 75, 75, 82, 82, 84, 87, 102, 102, 104, 113, 117, 117, 120, 121, 121, 122, 157, 163, 196, 196, 209, 213, 213, 217], "frequencies_at_zone_boundary_cm-1": {"M": [42, 42, 49, 49, 63, 63, 66, 66, 94, 94, 96, 96, 99, 99, 103, 103, 113, 113, 121, 121, 121, 121, 159, 159, 198, 198, 206, 206, 214, 214], "X": [42, 42, 49, 49, 63, 63, 72, 72, 81, 81, 94, 94, 97, 97, 109, 109, 115, 115, 118, 118, 125, 125, 161, 161, 202, 202, 205, 205, 214, 214], "Z": [59, 65, 65, 72, 74, 74, 79, 83, 84, 88, 88, 95, 98, 102, 102, 107, 112, 112, 120, 120, 120, 133, 156, 159, 178, 184, 196, 196, 206, 206], "A": [64, 64, 69, 69, 79, 79, 80, 80, 82, 82, 88, 88, 92, 92, 106, 106, 116, 116, 119, 119, 131, 131, 153, 153, 183, 183, 198, 198, 213, 213], "R": [65, 65, 68, 68, 75, 75, 77, 77, 85, 85, 91, 91, 97, 97, 103, 103, 112, 112, 116, 116, 129, 129, 153, 153, 185, 185, 201, 201, 205, 205]}, "dispersion_cm-1": {"(ζ, 0, 0)": {"ζ = 0": [0, 0, 0, 67, 70, 73, 75, 75, 82, 82, 84, 87, 102, 102, 104, 113, 117, 117, 120, 121, 121, 122, 157, 163, 196, 196, 209, 213, 213, 217], "ζ = 1/4*": [24, 25, 38, 56, 65, 68, 69, 81, 82, 84, 87, 91, 99, 101, 104, 113, 115, 117, 118, 119, 123, 124, 159, 162, 197, 198, 209, 210, 210, 216], "ζ = 1/2": [42, 42, 49, 49, 63, 63, 72, 72, 81, 81, 94, 94, 97, 97, 109, 109, 115, 115, 118, 118, 125, 125, 161, 161, 202, 202, 205, 205, 214, 214]}, "(ζ, ζ, 0)": {"ζ = 0": [0, 0, 0, 67, 70, 73, 75, 75, 82, 82, 84, 87, 102, 102, 104, 113, 117, 117, 120, 121, 121, 122, 157, 163, 196, 196, 209, 213, 213, 217], "ζ = 1/4*": [27, 36, 51, 58, 59, 63, 66, 74, 81, 89, 92, 96, 100, 100, 102, 113, 114, 116, 117, 121, 121, 125, 159, 162, 197, 201, 206, 209, 212, 215], "ζ = 1/2": [42, 42, 49, 49, 63, 63, 66, 66, 94, 94, 96, 96, 99, 99, 103, 103, 113, 113, 121, 121, 121, 121, 159, 159, 198, 198, 206, 206, 214, 214]}, "(0, 0, ζ)": {"ζ = 0": [0, 0, 0, 67, 70, 73, 75, 75, 82, 82, 84, 87, 102, 102, 104, 113, 117, 117, 120, 121, 121, 122, 157, 163, 196, 196, 209, 213, 213, 217], "ζ = 1/4*": [45, 45, 72, 72, 72, 76, 78, 81, 82, 87, 93, 93, 96, 99, 102, 102, 110, 110, 121, 121, 128, 130, 156, 159, 197, 200, 201, 201, 205, 205], "ζ = 1/2": [59, 65, 65, 72, 74, 74, 79, 83, 84, 88, 88, 95, 98, 102, 102, 107, 112, 112, 120, 120, 120, 133, 156, 159, 178, 184, 196, 196, 206, 206]}}, "density_of_states": {"bin_width_cm-1": 20, "percent_of_modes": [0, 2, 7, 15, 22, 19, 9, 6, 1, 6, 14]}, "mean_frequency_cm-1": 118, "mean_frequency_by_element_cm-1": {"Pr": 91, "Mg": 191, "Ni": 107}, "debye_temperature_of_the_mean_frequency_K": 225, "widest_gap_cm-1": 20, "branch_groups": [{"branches": 22, "range_cm-1": [0, 133], "kinetic_energy_percent": {"Pr": 51, "Ni": 47}}, {"branches": 2, "range_cm-1": [153, 163], "kinetic_energy_percent": {"Ni": 84, "Pr": 13}}, {"branches": 6, "range_cm-1": [178, 217], "kinetic_energy_percent": {"Mg": 91}}], "zero_point_energy_meV_per_atom": 21.9, "vibrational_free_energy_meV_per_atom": {"50 K": 21, "100 K": 15, "200 K": -12, "298 K": -50, "600 K": -210, "1000 K": -483}, "vibrational_entropy_J_per_K_mol_atoms": {"50 K": 6.3, "100 K": 17.2, "200 K": 32.3, "298 K": 41.8, "600 K": 58.9, "1000 K": 71.6}, "isochoric_heat_capacity_J_per_K_mol_atoms": {"50 K": 11.6, "100 K": 19.5, "200 K": 23.3, "298 K": 24.2, "600 K": 24.8, "1000 K": 24.9}, "isochoric_specific_heat_at_298_K_J_per_g_K": 0.285, "mean_on_site_force_constant_N_per_m": {"Pr": 79, "Mg": 54, "Ni": 43}, "rms_displacement_along_one_axis_at_298_K_Å": {"Pr": 0.099, "Mg": 0.117, "Ni": 0.125}, "rms_displacement_along_one_axis_at_0_K_Å": {"Pr": 0.039, "Mg": 0.063, "Ni": 0.055}, "rms_displacement_by_axis_at_298_K_Å": {"Pr": {"c": 0.098, "perpendicular to c": 0.1}, "Mg": {"c": 0.119, "perpendicular to c": 0.116}, "Ni": {"c": 0.116, "perpendicular to c": 0.129}}}, "structure": {"cell": {"a": 7.547, "c": 3.893}, "sites": [["Pr", "4g", 0.1764, 0.6764, 0], ["Mg", "2b", 0, 0, 0.5], ["Ni", "4h", 0.3845, 0.8845, 0.5]], "relaxed_in": "r²SCAN", "starting_structure": "a calculated one from the Materials Project"}, "ground_state": {"method": "r²SCAN", "program": "our DFT code", "energy_above_hull_meV_per_atom": 0, "magnetic_order_without_4f_moments": "none"}, "notes_on_the_results": {"notes": ["The zone's boundary is listed only where a wave doubles the cell. The softest mode there has 80% of its kinetic energy on Pr and 15% on Mg, and moves the atoms mostly perpendicular to c. Mg moves furthest."]}, "run_times": {"this_property": ["Our DFT code, r²SCAN single point (10 atoms, 512 k-points): 36 s on 4 vCPUs (Intel Xeon).", "Our DFT code, r²SCAN single point, 33 runs: from 21 s (10 atoms, 512 k-points) to 11 min (40 atoms, 128 k-points) on 16 vCPUs, summing to 95 min.", "phonopy, phonon spectrum and thermal properties from given force constants (10 atoms): 2 s on 4 vCPUs (Intel Xeon).", "phonopy, phonon density of states from given force constants (10 atoms): 1 s on 4 vCPUs (Intel Xeon).", "phonopy, phonon dispersion from given force constants (10 atoms): 1 s on 4 vCPUs (Intel Xeon).", "Together these used 25 vCPU-hours."]}}